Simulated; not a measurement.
{"formula": "La3CoWO6S3", "space_group": "P6_3/m", "property": "band gap", "method": {"name": "HSE06, without phonons or spin–orbit coupling, but for the values that name the coupling", "program": "dft", "known_error": "In our tests on eight compounds of Cr, Fe, Co or Ni without moments, HSE06's gap was always wider than the measured one, by 0.5 to 2.3 eV, about as much as it lay above plain r²SCAN's."}, "notes": ["If this gap lies between the filled and the empty d levels of Co, HSE06 may overstate it, since in pyrite it sets such levels over 1 eV farther apart than GW does (Zhang and Jiang, 2021, Front. Chem. 9, 747972).", "HSE06's band edges were sought on its k-mesh, at points where the ground state's bands lie at or near their edges, and where its own levels pointed to a narrower gap. So a place that symmetry doesn't fix is usually taken from those bands, and is only rough.", "The change that spin–orbit coupling makes to the gap is from HSE06 made self-consistent with it.", "Coordinates of k are in the reciprocal axes of the conventional cell."], "values": {"band_gap_eV": 1.97, "gap_type": "indirect", "valence_top_at": "Γ", "conduction_bottom_at": "near k = (0.49, 0, 0.22)", "least_direct_gap_eV": 2.03, "least_direct_gap_at": "Γ", "band_gap_with_spin_orbit_eV": 1.97, "gap_type_with_spin_orbit": "indirect, but nearly direct", "least_direct_gap_with_spin_orbit_eV": 1.99}, "structure": {"cell": {"a": 9.385, "c": 5.539}, "sites": [["La", "6h", 0.4055, 0.09, 0.25], ["Co", "2b", 0, 0, 0], ["W", "2c", "1/3", "2/3", 0.25], ["O", "12i", 0.1626, 0.5265, 0.0259], ["S", "6h", 0.0441, 0.8318, 0.25]], "relaxed_in": "r²SCAN", "starting_structure": "a calculated one from the Alexandria database"}, "ground_state": {"method": "r²SCAN", "program": "dft", "energy_above_hull_meV_per_atom": 0, "band_gap_eV": 1.27, "band_gap_with_spin_orbit_eV": 1.27, "magnetic_order": "none"}, "run_times": {"this_property": ["HSE06 single point with band energies, 2 runs (28 atoms): 29 s (12 k-points, bands at 2 k-points) and 82 s (45 k-points, bands at 7 k-points) on 16 vCPUs (AMD EPYC).", "HSE06+SOC single point with band energies (28 atoms, 12 k-points, bands at 2 k-points): 2.9 min on 32 vCPUs (AMD EPYC).", "Together these used 2.0 vCPU-hours."]}}